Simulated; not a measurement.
{"material": "amorphous Nb₀.₆Ga₀.₄O₂.₁ on 4H-SiC", "family": "amorphous insulators on GaN and silicon carbide", "design": {"channel": "4H-SiC", "host": "Nb", "guest": "Ga", "share": 0.4, "nitrogen": 0}, "what": "one cell of amorphous Nb₀.₆Ga₀.₄O₂.₁", "formula": "Ga14Nb20O71", "method": "Quenched from the melt with the learned potential PET-MAD, which also gave the vibrations, and relaxed with its cell in r²SCAN (our DFT code). The gap with vibrations is from one snapshot, so its difference from the gap at rest is noisy. A gap is at Γ. It passes over one filled level for every 20 anions, and up to as many empty ones that are spread over fewer than ten atoms. The number of empty levels that are passed over is 0 in r²SCAN, 0 in HSE06, and in dielectric-dependent PBE0 0 at rest and 3 in the snapshot. So those four gaps may not all end on the same level. With no empty level passed over in each, and the same filled ones, the gaps would be 3.67, 4.73, 5.58 and 5.09 eV. Our DFT code is version 0.2.0, and VASP is version 6.6.1, in our patched build r10. PET-MAD gives forces in two ways, as the gradient of its energy and by a quicker direct prediction, which needn't agree with it. This cell was quenched with the gradient, and the glasses in the method's own check against measurements with the direct forces. The optical permittivity is from r²SCAN in VASP.", "check_against_measurements": {"summary": "Barriers for holes were compared with 18 photoemission values from three groups, mostly of simple oxides on GaN. A change of insulator within one group's values was 0.63 eV off, against 1.03 eV for predicting no change, but among the metal oxides alone it was hardly better than predicting no change. Barriers for electrons failed the same check (1.6 eV off, no better than no change), and oxynitrides, the interface's own dipole and the other properties are unchecked.", "properties": {"barrier for holes": {"bar": "missed, with an error in a change of 0.63 eV, where 0.5 was allowed and predicting no change gives 1.03", "least_change_taken_as_resolved": "0.65 eV"}}, "failed": {"barrier for electrons": "an error in a change of 1.63 eV, against a bar of 0.50 and 1.60 for predicting no change"}}, "known_limit": "Against 12 measured cases on GaN and SiC, ten of this method's conduction edges were within about 0.8 eV, as often high as low. MgO's was about 3 eV too low, and that of an oxide of Al and Ti 1.5 eV too high. So a change in the barrier for electrons between insulators was no better than predicting none.", "caveats": ["By our own rule, a cell is partly crystallised if its cations' strongest Bragg peak is over half a perfect crystal's. Glassy ones have 0.15 to 0.4 of it, and some lie between.", "The hybrid's gaps of these glasses can miss those of real films by about 2 eV either way. Silica's is 9.9 eV against a measured 8.9 (Afanas'ev and Stesmans, 2000), and MgO's barriers on GaN are 2.3 eV for holes and 0.1 for electrons, against a measured 1.2 and 2.8 (Supardan and colleagues, 2019)."], "quench_ps": 14.4, "partly_crystallised": false, "density_g_cm3": 4.351, "optical_permittivity_zz": 3.869, "gap_ev": {"r2scan": 3.672, "hse06": 4.733, "dielectric_dependent_pbe0": 5.58, "dielectric_dependent_pbe0_with_vibrations": 5.423}, "cations": {"Ga": {"anions_around": 4.429, "median_bond_angstrom": 1.866}, "Nb": {"anions_around": 5.3, "median_bond_angstrom": 1.923}}, "largest_force_left_ev_angstrom": 0.056, "structure_from_learned_potential": {"lattice_angstrom": [[11.582, 0.0, 0.0], [0.0, 11.582, 0.0], [0.0, 0.0, 11.582]], "sites_fractional": [["O", 0.6603, 0.3634, 0.0152], ["O", 0.1337, 0.673, 0.6846], ["O", 0.4696, 0.9559, 0.82], ["O", 0.1483, 0.0669, 0.6478], ["O", 0.6863, 0.4103, 0.4583], ["O", 0.0999, 0.6827, 0.9288], ["Ga", 0.7931, 0.5037, 0.8069], ["Nb", 0.0107, 0.5514, 0.6328], ["Nb", 0.4659, 0.1972, 0.1784], ["Ga", 0.216, 0.9305, 0.1648], ["Ga", 0.8022, 0.9363, 0.6514], ["Ga", 0.3766, 0.0001, 0.9355], ["Nb", 0.7165, 0.2929, 0.1604], ["O", 0.0148, 0.6366, 0.4978], ["O", 0.8172, 0.2458, 0.3065], ["O", 0.2351, 0.232, 0.4745], ["Nb", 0.8837, 0.0819, 0.3998], ["O", 0.6758, 0.9344, 0.2002], ["O", 0.4617, 0.0613, 0.0564], ["Nb", 0.9418, 0.2753, 0.939], ["O", 0.4316, 0.2855, 0.0489], ["O", 0.6877, 0.0698, 0.4356], ["O", 0.5191, 0.8349, 0.0701], ["Ga", 0.4557, 0.212, 0.6869], ["O", 0.5627, 0.6111, 0.5221], ["O", 0.2646, 0.4875, 0.9208], ["O", 0.286, 0.8906, 0.5874], ["O", 0.8779, 0.1282, 0.9852], ["O", 0.8615, 0.8674, 0.0612], ["O", 0.03, 0.1441, 0.3936], ["Nb", 0.8691, 0.9698, 0.9449], ["Nb", 0.2767, 0.0456, 0.5413], ["O", 0.7766, 0.6243, 0.4464], ["Nb", 0.6031, 0.9599, 0.3488], ["O", 0.2682, 0.1037, 0.8721], ["O", 0.0464, 0.9648, 0.9264], ["O", 0.1043, 0.31, 0.2445], ["O", 0.7385, 0.8316, 0.3689], ["Ga", 0.5334, 0.316, 0.933], ["O", 0.3307, 0.2232, 0.2584], ["O", 0.3038, 0.4615, 0.4126], ["O", 0.3736, 0.6783, 0.7893], ["O", 0.2447, 0.0295, 0.3898], ["Nb", 0.582, 0.4604, 0.5831], ["O", 0.1483, 0.4438, 0.6064], ["O", 0.4386, 0.6452, 0.28], ["O", 0.5348, 0.8442, 0.4375], ["Ga", 0.6005, 0.9817, 0.0701], ["O", 0.9265, 0.4626, 0.3221], ["O", 0.3147, 0.2783, 0.6898], ["Ga", 0.6829, 0.1633, 0.5678], ["O", 0.0476, 0.5469, 0.1129], ["O", 0.6908, 0.9901, 0.9363], ["Nb", 0.4149, 0.7445, 0.1445], ["O", 0.7186, 0.8064, 0.6185], ["O", 0.3181, 0.6691, 0.0405], ["O", 0.7242, 0.6999, 0.1551], ["O", 0.8845, 0.9808, 0.2822], ["O", 0.5777, 0.2745, 0.6008], ["O", 0.3291, 0.8459, 0.2347], ["Ga", 0.9156, 0.6173, 0.3768], ["O", 0.0372, 0.1835, 0.8329], ["O", 0.7172, 0.4654, 0.1998], ["O", 0.9245, 0.4275, 0.5526], ["O", 0.066, 0.3618, 0.9983], ["O", 0.493, 0.052, 0.2832], ["Nb", 0.8345, 0.3621, 0.4347], ["Nb", 0.2638, 0.7573, 0.685], ["Nb", 0.6848, 0.5691, 0.0811], ["Nb", 0.1349, 0.0563, 0.8086], ["O", 0.8808, 0.3279, 0.0994], ["O", 0.5365, 0.1948, 0.8254], ["Ga", 0.5985, 0.0406, 0.815], ["Nb", 0.3123, 0.6172, 0.385], ["O", 0.3113, 0.6798, 0.5325], ["Ga", 0.1444, 0.832, 0.9526], ["O", 0.5708, 0.2982, 0.2507], ["Ga", 0.0727, 0.6877, 0.1881], ["O", 0.2769, 0.9063, 0.0137], ["O", 0.8776, 0.5944, 0.709], ["O", 0.8261, 0.2211, 0.526], ["Ga", 0.9972, 0.4076, 0.1818], ["O", 0.4255, 0.0926, 0.5837], ["O", 0.6636, 0.4822, 0.7158], ["Nb", 0.1741, 0.1804, 0.3049], ["O", 0.0435, 0.4863, 0.8052], ["O", 0.9367, 0.7233, 0.2634], ["O", 0.4255, 0.443, 0.6005], ["O", 0.6551, 0.152, 0.1162], ["O", 0.1825, 0.6501, 0.2997], ["O", 0.8686, 0.9205, 0.7914], ["Nb", 0.4013, 0.5759, 0.9147], ["O", 0.4815, 0.4497, 0.862], ["O", 0.5237, 0.5984, 0.0363], ["O", 0.889, 0.9889, 0.5323], ["Nb", 0.1077, 0.5235, 0.9411], ["Nb", 0.6692, 0.7366, 0.4858], ["Ga", 0.8152, 0.8325, 0.2179], ["O", 0.201, 0.8728, 0.795], ["O", 0.1059, 0.8227, 0.1178], ["O", 0.1585, 0.0731, 0.1853], ["O", 0.846, 0.3548, 0.8431], ["O", 0.6908, 0.0536, 0.6842], ["O", 0.7764, 0.5701, 0.9482], ["Nb", 0.2739, 0.3664, 0.5591]]}, "structure_after_r2scan": {"lattice_angstrom": [[11.867, 0.146, -0.027], [0.146, 11.289, -0.141], [-0.027, -0.141, 11.314]], "sites_fractional": [["O", 0.6591, 0.3657, 0.0137], ["O", 0.1357, 0.6734, 0.6853], ["O", 0.473, 0.9448, 0.8208], ["O", 0.1555, 0.0699, 0.646], ["O", 0.6654, 0.4023, 0.4629], ["O", 0.1087, 0.6896, 0.935], ["Ga", 0.7915, 0.5086, 0.8043], ["Nb", 0.007, 0.5561, 0.6342], ["Nb", 0.4642, 0.201, 0.1819], ["Ga", 0.2252, 0.9382, 0.2018], ["Ga", 0.8068, 0.9341, 0.6458], ["Ga", 0.3804, 0.9918, 0.9404], ["Nb", 0.7158, 0.2923, 0.1613], ["O", 0.0052, 0.6516, 0.5034], ["O", 0.8145, 0.2563, 0.3097], ["O", 0.234, 0.2235, 0.4709], ["Nb", 0.8858, 0.0973, 0.4025], ["O", 0.678, 0.932, 0.2014], ["O", 0.4675, 0.0641, 0.0569], ["Nb", 0.9379, 0.2764, 0.932], ["O", 0.4348, 0.2955, 0.0525], ["O", 0.6903, 0.0725, 0.4382], ["O", 0.5207, 0.8346, 0.0715], ["Ga", 0.4497, 0.2029, 0.6883], ["O", 0.562, 0.6105, 0.5212], ["O", 0.2625, 0.4804, 0.9126], ["O", 0.2762, 0.8862, 0.5785], ["O", 0.8719, 0.1289, 0.9732], ["O", 0.8695, 0.8615, 0.0598], ["O", 0.0296, 0.1523, 0.3855], ["Nb", 0.875, 0.9635, 0.9405], ["Nb", 0.2714, 0.0416, 0.5286], ["O", 0.7755, 0.5945, 0.4425], ["Nb", 0.6077, 0.9602, 0.3521], ["O", 0.2724, 0.1004, 0.8799], ["O", 0.0498, 0.9652, 0.9282], ["O", 0.106, 0.3255, 0.2407], ["O", 0.7454, 0.821, 0.3734], ["Ga", 0.5355, 0.311, 0.9337], ["O", 0.3299, 0.2258, 0.2595], ["O", 0.3034, 0.4513, 0.4041], ["O", 0.3729, 0.672, 0.7849], ["O", 0.2318, 0.0152, 0.3696], ["Nb", 0.5709, 0.4586, 0.5902], ["O", 0.144, 0.4446, 0.5995], ["O", 0.4369, 0.6321, 0.2688], ["O", 0.5453, 0.8412, 0.4426], ["Ga", 0.6056, 0.9807, 0.068], ["O", 0.9233, 0.4698, 0.3155], ["O", 0.3133, 0.2779, 0.69], ["Ga", 0.6878, 0.1725, 0.5732], ["O", 0.047, 0.5564, 0.1122], ["O", 0.6963, 0.9776, 0.9331], ["Nb", 0.4142, 0.7454, 0.1389], ["O", 0.7245, 0.7996, 0.6203], ["O", 0.3178, 0.6623, 0.0371], ["O", 0.7236, 0.6996, 0.158], ["O", 0.8762, 0.9895, 0.2834], ["O", 0.5686, 0.271, 0.6087], ["O", 0.339, 0.8385, 0.2528], ["Ga", 0.9122, 0.6267, 0.3777], ["O", 0.0417, 0.1837, 0.8347], ["O", 0.7104, 0.4653, 0.2084], ["O", 0.9221, 0.4324, 0.55], ["O", 0.0563, 0.3672, 0.001], ["O", 0.4964, 0.0529, 0.29], ["Nb", 0.8194, 0.3896, 0.4311], ["Nb", 0.2635, 0.753, 0.682], ["Nb", 0.6788, 0.5679, 0.0818], ["Nb", 0.1437, 0.054, 0.8105], ["O", 0.8759, 0.3281, 0.0969], ["O", 0.5328, 0.1827, 0.8274], ["Ga", 0.6004, 0.027, 0.8126], ["Nb", 0.3156, 0.6104, 0.377], ["O", 0.3161, 0.6726, 0.5309], ["Ga", 0.1546, 0.8398, 0.9703], ["O", 0.5719, 0.2973, 0.2538], ["Ga", 0.0746, 0.6967, 0.1944], ["O", 0.2919, 0.8988, 0.0325], ["O", 0.8761, 0.6028, 0.7125], ["O", 0.8201, 0.2374, 0.5272], ["Ga", 0.9923, 0.4135, 0.1727], ["O", 0.4154, 0.0834, 0.5777], ["O", 0.6612, 0.4901, 0.7181], ["Nb", 0.1711, 0.1915, 0.2974], ["O", 0.0411, 0.4899, 0.8051], ["O", 0.9388, 0.7331, 0.2661], ["O", 0.4157, 0.4478, 0.6004], ["O", 0.6593, 0.1485, 0.1122], ["O", 0.1827, 0.6483, 0.3032], ["O", 0.8759, 0.9073, 0.7858], ["Nb", 0.3978, 0.5666, 0.9093], ["O", 0.4787, 0.4373, 0.8503], ["O", 0.522, 0.5964, 0.03], ["O", 0.8927, 0.9991, 0.5347], ["Nb", 0.111, 0.5262, 0.9423], ["Nb", 0.6714, 0.7279, 0.4858], ["Ga", 0.817, 0.8361, 0.2173], ["O", 0.2097, 0.8763, 0.8005], ["O", 0.1164, 0.8363, 0.1373], ["O", 0.1619, 0.085, 0.1703], ["O", 0.8449, 0.3543, 0.8306], ["O", 0.694, 0.0514, 0.684], ["O", 0.7739, 0.5703, 0.9525], ["Nb", 0.2719, 0.3671, 0.5576]]}, "run_times": ["r²SCAN and HSE06 on the channel's crystal in our DFT code (8 atoms): 8 s on 16 vCPUs (Intel Xeon).", "melt and quench of the insulator on the channel with PET-MAD, 10 runs (279 atoms): 1,047 to 1,952 s each on 16 vCPUs (AMD EPYC, Intel Xeon).", "r²SCAN relaxation of the stack in our DFT code, 10 runs (375 atoms): 314 to 676 s each on 16 vCPUs (AMD EPYC, Intel Xeon).", "melt, quench and vibrations of the glass with PET-MAD, on its energy's gradient, 6 runs (105 atoms): 4,469 to 4,673 s each on 4 vCPUs (AMD EPYC).", "r²SCAN relaxation of the glass in our DFT code, 6 runs (105 atoms): 215 to 666 s each on 16 vCPUs (AMD EPYC, Intel Xeon).", "levels of the glass in our DFT code, once with HSE06 and twice with dielectric-dependent PBE0, 6 runs (105 atoms): 291 to 529 s each on 16 vCPUs (AMD EPYC, Intel Xeon)."]}